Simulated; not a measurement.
{"formula": "Sr3BiP", "space_group": "Pnma", "property": "large polarons", "method": {"name": "r²SCAN+rVV10, by Fröhlich's model and Feynman's solution of it, from the band masses, the Born charges and the vibrations at Γ, with the response to a field in r²SCAN", "program": "dft", "known_error": "In our tests on six simple semiconductors and halides, the electrons' coupling lay within 20% of the value that follows from measurements in five (listed by Devreese, arXiv:cond-mat/0004497) and was half of it in CuCl (whose measured phonon we took from memory), and holes, edges of d or f bands and compounds of Pb, Bi or Po weren't tested."}, "notes": ["Spin–orbit coupling is left out. Where an edge is made of the levels of Bi, other than s levels, it can change that carrier's mass severalfold, and the other values change with the mass.", "Masses are in electron masses, at the polar phonons' energy from each band edge, and α is the Fröhlich coupling. The model leaves out short-range forces, which can trap a carrier whatever its α.", "The remaining notes are on the crystal's structure and ground state.", "Without spin–orbit coupling, the gap in r²SCAN+rVV10 of a compound of Pb, Bi or Po can be far wider than the real one, as it is in PbTe and Bi₂Te₃.", "With spin–orbit coupling a gap in r²SCAN+rVV10 is usually too narrow, so it needn't be nearer the real one than the gap without."], "caution": "Some of these results are doubtful; see the notes after them.", "structure": {"cell": {"a": 8.311, "b": 11.267, "c": 7.872}, "sites": [["Sr", "4c", 0.043, 0.25, 0.1076], ["Sr", "8d", 0.1959, 0.0546, 0.6923], ["Bi", "4c", 0.4317, 0.25, 0.9802], ["P", "4a", 0, 0, 0]], "relaxed_in": "r²SCAN+rVV10", "starting_structure": "a guess, made by putting other elements into another crystal's structure, and relaxing or resizing it with learned potentials"}, "values": {"electron_frohlich_coupling": 0.802, "electron_polaron_binding_meV": 14, "electron_polaron_mass_m_e": 0.17, "hole_frohlich_coupling": 1.51, "hole_polaron_binding_meV": 27, "hole_polaron_mass_m_e": 0.76, "mean_longitudinal_polar_phonon_meV": 17}, "ground_state": {"method": "r²SCAN+rVV10", "program": "dft", "energy_above_hull_meV_per_atom": 0, "magnetic_order": "none"}, "notes_on_the_results": {"notes": ["ε∞ is 7.87 and ε₀ is 17.6, and 1/ε∞ − 1/ε₀, as a mean over directions, is 0.0698. The longitudinal polar modes that screen most lie between 7 and 35 meV. One mean stands for them only roughly.", "Electrons, at Γ: the conductivity mass is 0.15, and α uses ⟨√m⟩² = 0.15. Summed over the polar modes, α is 0.80, and with a mean phonon of 17 meV the length √(ħ/2mω) is 38.8 Å. The polaron is bound by 13.8 meV, and its mass is 0.17.", "Holes, at Γ: the conductivity mass is 0.51, and α uses ⟨√m⟩² = 0.56. Summed over the polar modes, α is 1.51, and with a mean phonon of 17 meV the length √(ħ/2mω) is 19.7 Å. The polaron is bound by 26.8 meV, and its mass is 0.76. With the band's anisotropy, the coupling adds to the polaron's mass, to first order, as α = 2.14 would in a round band. By direction and band, the masses run from about 0.15 to 1.6 or more, so one mass stands for them only roughly.", "Each band within 0.12 eV of an edge is calculated out to 0.4 Å⁻¹ from it, and interpolated smoothly between the calculated directions. The conductivity mass is from the carriers' mean squared speed in those bands, by Boltzmann's weights. Their kT is set to two fifths of the phonons' energy, so that a parabolic band's current would be carried at that energy.", "For the coupling and the range of masses, a band is taken as a parabola in each direction, which understates α and the polaron's mass where it flattens further out. Where it doesn't reach the phonons' energy, the parabola is fitted where it comes nearest to that, and is rough. In the coupling, a split-off band counts by its Boltzmann factor at 300 K, or is left out if it's over 0.04 eV away and flat in some direction. A polaron's mass is the conductivity mass times the factor that Feynman's whole solution gives for the ellipsoid that best fits its band.", "With so narrow a calculated gap, ε∞ and a light band's mass can be far off, and the polarons' values with them."]}, "run_times": {"this_property": ["r²SCAN+rVV10 finite-difference Γ-point phonons with their ground state (20 atoms, 36 k-points): 2.5 min on 16 vCPUs (AMD EPYC).", "r²SCAN DFPT permittivity and Born charges with their ground state (20 atoms, 36 k-points, 144-point k-mesh for the density and further k-points of its own for the field's response): 2.8 min on 16 vCPUs (AMD EPYC).", "r²SCAN+rVV10 single point with band energies (20 atoms, 18 k-points, bands at 56 k-points): 17 s on 16 vCPUs (Intel Xeon).", "Together these used 88 vCPU-minutes."]}}